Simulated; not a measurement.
{"formula": "MgGaSb", "space_group": "Pnma", "property": "plasma frequency and Fermi velocity", "method": {"name": "r²SCAN", "program": "The DFT code and BoltzTraP2 26.3.1", "known_error": "In our tests on 28 metals, its plasma frequencies missed the measured ones by 13% in the median and were mostly too high, most of all in the magnets Fe and FeSn, at 1.7 and 2.6 times the measured."}, "notes": ["BoltzTraP2 interpolated the bands from 840 irreducible k-points. The sums over the Fermi surface are at 300 K, without spin–orbit coupling. The plasma frequency is Drude's, unscreened. All electrons are taken to have one mean free path λ, which isn't calculated. Correlations that make electrons heavier are left out."], "caution": "Some of these results are doubtful; see the notes after them.", "values": {"plasma_frequency_eV": 1.34, "rms_fermi_velocity_1e5_m_per_s": 4.69, "resistivity_times_mean_free_path_1e-16_ohm_m2": 140, "lowest_plasma_frequency_eV": 1.19, "highest_plasma_frequency_eV": 1.58, "resistivity_times_mean_free_path_along_best_axis_1e-16_ohm_m2": 104, "resistivity_times_mean_free_path_along_worst_axis_1e-16_ohm_m2": 192}, "structure": {"cell": {"a": 7.465, "b": 4.77, "c": 8.26}, "sites": [["Mg", "4c", 0.1312, 0.25, 0.0757], ["Ga", "4c", 0.0037, 0.25, 0.6881], ["Sb", "4c", 0.2377, 0.25, 0.4112]], "relaxed_in": "r²SCAN", "starting_structure": "a calculated one from the Alexandria database"}, "ground_state": {"method": "r²SCAN", "program": "dft", "energy_above_hull_meV_per_atom": 184, "magnetic_order": "none"}, "notes_on_the_results": {"notes": ["The plasma frequency is 1.58 eV along b, 1.20 along c and 1.19 along a, with a root mean square of 1.34. On their own k-mesh, these sums have 0.076 states per eV and atom at the Fermi level.", "The resistivity times λ is 104 × 10⁻¹⁶ Ω m² along b, 152 along a and 192 along c, with a harmonic mean of 140.", "In this method it has few carriers, whose number rests on a slight overlap of the bands, so these figures are only rough."]}, "run_times": {"this_property": ["r²SCAN single point with band energies, 7 runs (12 atoms, 160 k-points): from 10 s (bands at 60 k-points) to 45 s (bands at 840 k-points) on 16 vCPUs, summing to 2.3 min.", "BoltzTraP2, band interpolation and Boltzmann transport, 4 runs (12 atoms, 6 bands): from 4 s (315 irreducible k-points) to 6 s (840 irreducible k-points) on 4 vCPUs (AMD EPYC), summing to 20 s.", "Together these used 38 vCPU-minutes."]}}